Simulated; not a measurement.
{"formula": "Mg14GaSb", "space_group": "P-6m2", "property": "Mössbauer parameters", "of": {"nucleus": "121Sb"}, "method": {"name": "r²SCAN", "program": "dft", "known_error": "In our tests its isomer shifts missed 16 measured ones by 0.5 mm/s on average, and its quadrupole couplings missed 83 measured ones of various elements, three of them Sb's, by 10% in the median."}, "notes": ["The parameters are for atoms at rest. Velocities are for the γ ray of 37.13 keV. The coupling is eQVzz, for the ground level's tabulated quadrupole moment Q of −543 mb (Stone, IAEA, INDC(NDS)-0833, 2021).", "The isomer shift is against InSb, from the density at the nucleus by a straight line that is fitted to the measured shifts of 16 sites. In our tests that line put InSb itself at +0.47 mm/s, and not at zero. How well it ranks similar crystals hasn't been tested.", "Spin–orbit coupling is left out, which can move the gradients at and beside Sb. In our tests it moved some heavy elements' by next to nothing, and Bi's in Bi₂Se₃ by over half."], "caution": "Some of these results are doubtful; see the notes after them.", "structure": {"cell": {"a": 6.287, "c": 10.297}, "sites": [["Mg", "2g", 0, 0, 0.2503], ["Mg", "3j", 0.8343, 0.1657, 0], ["Mg", "3k", 0.8336, 0.1664, 0.5], ["Mg", "6n", 0.4999, 0.5001, 0.2445], ["Ga", "1c", "1/3", "2/3", 0], ["Sb", "1d", "1/3", "2/3", 0.5]], "relaxed_in": "r²SCAN", "starting_structure": "a calculated one from the Materials Project"}, "values": {"sites": {"Sb": {"isomer_shift_mm_per_s": -0.98, "quadrupole_coupling_mm_per_s": -3.53, "Vzz_1e21_V_per_m2": 8.06, "asymmetry": 0, "Vzz_axis": "along c"}}}, "ground_state": {"method": "r²SCAN", "program": "dft", "energy_above_hull_meV_per_atom": 68, "magnetic_order": "none"}, "notes_on_the_results": {"notes": ["At Sb, a coarser mesh of k-points changes the quadrupole coupling by 0.28 mm/s.", "By Löwdin's projections, Sb's valence shell holds 1.92 s and 4.70 p electrons, of which the p orbital along the axis of Vzz holds 1.52 electrons, and the two across it 1.59 each on average. These counts move charge from anions to cations, so they compare only between sites with like neighbours, and to about 0.03 electron. In our tests an imbalance of under 0.2 electron followed the gradient poorly. In a few test crystals an s electron was worth about −19 mm/s of shift, and a p electron +1.", "The remaining notes are on the crystal's structure and ground state.", "Learned potentials relaxed some other structures of this formula and put them higher, and DFT didn't calculate them, so one may still be lower."]}, "run_times": {"this_property": ["r²SCAN single point with electric field gradients (16 atoms, 700 k-points): 19 s on 16 vCPUs (Intel Xeon).", "r²SCAN single point with electric field gradients (16 atoms, 320 k-points): 23 s on 4 vCPUs (Intel Xeon).", "r²SCAN single point (16 atoms, 847 k-points): 25 s on 16 vCPUs (Intel Xeon).", "Together these used 13 vCPU-minutes."]}}